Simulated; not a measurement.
{"formula": "Li5ScSn6", "space_group": "P2/m", "property": "orbital make-up of the electronic states", "method": {"name": "r²SCAN, with Löwdin's projections of the states", "program": "our DFT code", "known_error": "In our tests on 61 crystals, our DFT code and VASP agreed within 0.05 eV on a centre and 1 point on a share nine times in ten, but another choice of orbitals often changes a share by 10 to 60% of itself, and typically moves a centre by 0.1 eV, or by 0.3 for an early metal's d and 0.7 for a metal's p."}, "notes": ["Our DFT code projects the states on free atoms' orbitals, made orthogonal by Löwdin's method, and our own script averages over energy, so counts and shares are approximate.", "A shell's centre is the mean energy of the middle 80% of its filled states, over all its element's atoms, and its marks are the means around their 10% and 90% points. Its count includes its share of the bonds, so a formally empty shell has one too.", "Energies are from the Fermi level, and states are counted down to −17 eV. A shell may have gaps between its marks, so its centre is a mean and needn't be a level. Weight in a distant band can pull a mark far out, and the centre too.", "Densities of states are of both spins, and are converged to about 5%, except beside narrow peaks and in dips. Those at the Fermi level are averaged over about 0.1 eV, so beside a steep edge they take in its tail.", "The rest of the states lies in shells that aren't named, such as most elements' outer s, or in no orbital, as between the atoms. Most metals' empty p shells aren't projected on, so their neighbours' counts and shares take in part of that weight.", "The d shell of Sc is wide enough to take in part of the neighbours' states, so its weight in the filled states and at the Fermi level can be too high.", "These states are calculated without spin–orbit coupling, which would split Sn 5p."], "structure": {"cell": {"a": 5.122, "b": 6.555, "c": 7.788, "beta": 107.36}, "sites": [["Li", "1a", 0, 0, 0], ["Li", "2m", 0.2394, 0, 0.6646], ["Li", "2n", 0.256, 0.5, 0.6722], ["Sc", "1b", 0, 0.5, 0], ["Sn", "2j", 0.5, 0.2363, 0], ["Sn", "4o", 0.2455, 0.2436, 0.3414]], "relaxed_in": "r²SCAN", "starting_structure": "a calculated one from the Alexandria database"}, "values": {"filled_shells": {"Sc 3d": {"electrons_per_atom": 2.0, "centre_eV": -1.91, "lower_mark_eV": -5.7, "upper_mark_eV": -0.3}, "Sn 5s": {"electrons_per_atom": 1.6, "centre_eV": -7.32, "lower_mark_eV": -9.6, "upper_mark_eV": -2.8}, "Sn 5p": {"electrons_per_atom": 3.0, "centre_eV": -2.73, "lower_mark_eV": -6.4, "upper_mark_eV": -0.8}}, "states_at_the_fermi_level_per_eV_per_atom": 0.28, "mean_states_per_eV_per_atom_in_ranges_from_the_fermi_level": {"−1.5 to 0 eV": 0.34, "−0.3 to 0 eV": 0.3, "0 to 0.3 eV": 0.28, "0 to 1.5 eV": 0.43}, "shares_at_the_fermi_level_percent": {"Sn 5p": 60, "Sc 3d": 18, "Sn 5s": 13, "the rest": 9}, "states_at_the_fermi_level_per_eV_per_atom_of_its_element": {"Sc 3d": 0.63, "Sn 5s": 0.072, "Sn 5p": 0.34}}, "ground_state": {"method": "r²SCAN", "program": "our DFT code", "energy_above_hull_meV_per_atom": 15, "magnetic_order": "none"}, "notes_on_the_results": {"notes": ["Within 1.5 eV of the Fermi level the density of states, per eV and atom and averaged over about 0.1 eV, is highest (0.62) at the upper end of that range. Within 1.5 eV of the Fermi level it is lowest (0.27) at +0.15 eV."]}, "run_times": {"this_property": ["Our DFT code, r²SCAN single point with density of states (12 atoms, 210 k-points, 1,260-point k-mesh for the density of states): 22 s on 16 vCPUs (AMD EPYC)."]}}